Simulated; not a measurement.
{"formula": "MgHfNi2", "space_group": "P4/mmm", "property": "optical response and colour of a metal", "method": {"name": "r²SCAN", "program": "dft", "known_error": "In our tests on 21 metals, its reflectance near 633 nm missed the measured one by 4 percentage points in the median, but by 19 to 28 in copper, TiN and AuAl₂, and in an earlier test by 38 in VN."}, "notes": ["The spectrum is that of independent particles, without local fields or spin–orbit coupling. The free electrons' damping isn't calculated, but taken as 0.1 eV. The transitions between bands are smeared by 0.1 eV, and their lifetimes, which would smooth peaks and dips, are left out.", "A reflectance is a flat surface's at normal incidence, and the colour is that of its mirror reflection in daylight. They and ε are means over polarisations. The film is free-standing and has that mean ε, and the sunlight is AM1.5G. The sphere is far smaller than the wavelength, and a value for a range is a mean over photon energy. The dip is the lowest clear local minimum from 390 to 750 nm, and its place is only rough.", "The lowest plasmon is taken as the first energy at which ε₁ rises through zero with an ε₂ under 2, or under 5 if that zero is sharp. The strongest peak of energy loss can lie far higher. Over 8 eV ε₁ often grazes zero, so the plasmon can be many eV wide, and another zero could have counted. Its energy hasn't been tested against measurement."], "structure": {"cell": {"a": 3.128, "c": 6.214}, "sites": [["Mg", "1a", 0, 0, 0], ["Hf", "1b", 0, 0, 0.5], ["Ni", "2h", 0.5, 0.5, 0.2657]], "relaxed_in": "r²SCAN", "starting_structure": "a calculated one from the Alexandria database"}, "values": {"unscreened_plasma_energy_of_free_electrons_eV": 5.82, "least_unscreened_plasma_energy_over_polarisations_eV": 5.72, "polarisation_of_plasmon_and_onset": "none, as they are those of the mean ε", "lowest_plasmon_eV": 12.66, "interband_onset_eV": null, "reflectance_percent": {"450 nm": 43, "550 nm": 40, "633 nm": 44, "650 nm": 45}, "permittivity_at_633_nm": {"ε1": -0.25, "ε2": 11}, "dip_in_reflectance": {"wavelength_nm": 410, "reflectance_percent": 39}, "interband_ε2": {"0.5 eV": 51, "0.75 eV": 21, "1 eV": 16, "1.25 eV": 13, "1.5 eV": 9.9, "2 eV": 10, "3 eV": 11, "5 eV": 8.4}, "plasmonic_quality_−ε1/ε2_at_633_nm": 0.02, "colour_CIELAB": {"L*": 70, "a*": 3, "b*": -1, "C*": 3}, "sunlight_absorbed_by_an_opaque_piece_percent": 41, "daylight_through_a_10_nm_film_percent": 38, "width_of_hyperbolic_range_eV": 0.0, "absorption_of_a_small_sphere_in_water_um2_per_um3": {"400 to 700 nm": 19, "700 to 1350 nm": 8.3}, "mean_interband_ε2_from_800_to_2500_nm": 19}, "ground_state": {"method": "r²SCAN", "program": "dft", "energy_above_hull_meV_per_atom": 68, "magnetic_order": "none"}, "notes_on_the_results": {"notes": ["The free electrons' plasma energy is 5.82 eV (5.7 across c and 6.0 along c). The mean ε₁ first rises through zero at 1.99 eV, but with an ε₂ of 11 that is too damped to count as a plasmon. The lowest zero that is sharp, or has little loss, is the plasmon at 12.66 eV.", "Up to 8 eV, the mean ε₂ of the transitions between bands has local peaks of 13 at 3.3 eV and 9.6 at 5.9 eV. It is already over 1 at 0.3 eV, the lowest energy that is looked at, so no onset is given. A clear window, in which it stays under 1 just above the plasmon, is looked for only where the plasmon lies under 5 eV.", "At 633 nm, by axis, ε is 0.24 + 12i across c and −1.2 + 7.1i along c. Depending on the polarisation, it reflects 45% across c and 41% along c, a contrast of 5 points by the unrounded values.", "The absorption of a small sphere of it in water has no strong, clear peak between 0.5 and 5 eV, but rises to 63 μm² per μm³ by 5 eV. The sphere's plasmon needs ε₁ near −3.5 and a small ε₂.", "From 3.40 eV to 4.03 eV, ε₁ is negative for one polarisation and positive for another, and that is the widest of several such stretches. But to count as hyperbolic it has to be larger in size than ε₂ in both, and no such range is 0.05 eV wide. Within that stretch it comes nearest at 3.65 eV, where ε is 1.5 + 12i across c and −1.5 + 11i along c.", "The remaining notes are on the crystal's structure and ground state.", "Another structure of this formula, one built by analogy with a form of HfNi₂Zn, in space group Fm-3m, lies 17 meV per atom below the crystal."]}, "run_times": {"this_property": ["r²SCAN single point with independent-particle optics (4 atoms, 968 k-points, 484-point k-mesh for the optics, 73 bands, k·p interpolation between the k-points): 96 s on 4 vCPUs (Intel Xeon)."]}}